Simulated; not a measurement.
{"formula": "LuCuS2", "space_group": "P3m1", "property": "piezoelectric response", "method": {"name": "r²SCAN, from the Berry phases and stresses of strained cells, the Born charges and the vibrations at Γ, at 0 K", "program": "dft", "known_error": "In our tests of r²SCAN on three crystals like wurtzite, d₃₃ was 2 to 20% from the measured one, and a soft crystal's coefficients, or those whose electrons' and atoms' parts largely cancel, can be much further off."}, "notes": ["The coefficients are the independent ones of one domain, in Voigt's notation, with x along a and y in the plane of a and b. e is for a held strain, and d for a free crystal. Both change sign in the inverted crystal.", "The remaining notes are on the crystal's structure and ground state.", "r²SCAN puts Cu's and Ag's filled d levels too high, so such a compound's gap is typically 0.6 to 1.1 eV too narrow, and can close."], "values": {"largest_longitudinal_e_C_per_m2": 0.43, "largest_longitudinal_d_pC_per_N": 4.3, "largest_shear_d_pC_per_N": 8.2, "size_of_hydrostatic_d_pC_per_N": 1.2, "largest_longitudinal_g_mV_m_per_N": 32.8, "largest_thickness_coupling_k2_percent": 0.9, "largest_shear_thickness_coupling_k2_percent": 1.7, "largest_clamped_film_e31f_C_per_m2": 0.36, "largest_harvesting_figure_GPa": 0.95, "e_C_per_m2": {"e15": -0.23, "e22": 0.3, "e31": -0.1, "e33": -0.1}, "d_pC_per_N": {"d15": -6.7, "d22": 2.4, "d31": -0.4, "d33": -0.4}, "elastic_constants_GPa": {"C11": 153, "C12": 52.1, "C13": 48.9, "C33": 153, "C44": 28.4, "C14": 8.8}}, "structure": {"cell": {"a": 3.839, "c": 6.069}, "sites": [["Lu", "1a", 0, 0, 0], ["Cu", "1b", "1/3", "2/3", 0.3935], ["S", "1b", "1/3", "2/3", 0.7696], ["S", "1c", "2/3", "1/3", 0.267]], "relaxed_in": "r²SCAN", "starting_structure": "a calculated one from the Materials Project"}, "ground_state": {"method": "r²SCAN", "program": "dft", "energy_above_hull_meV_per_atom": 0, "magnetic_order": "none"}, "notes_on_the_results": {"notes": ["The longitudinal e is largest in size along (x, y, z) = (0.00, −0.91, 0.41), at −0.43 C/m². Of that, +0.25 comes from the electrons with the atoms held, and −0.68 from the atoms' shifts, to which the vibration at 205 cm⁻¹ (79% S and 15% Lu, by kinetic energy) gives −0.95.", "A plate's most nearly longitudinal thickness vibration has a coupling k² of up to 0.9%, with the plate's normal along (x, y, z) = (0.00, −0.86, 0.52). Along it, the static permittivity with the cell held is 14.3, and the stiffness against stretching is 146 GPa. A shear thickness vibration's k² is up to 1.7%, with the normal along a. Its motion is along (x, y, z) = (0.00, 0.94, 0.34), with an e of 0.36 C/m² in size and a stiffness at zero field of 53.5 GPa. The static permittivity along that normal is 15.9.", "In a film that its substrate holds in the plane, the transverse coefficient e₃₁,f, which is the charge on its faces for a stretch in the plane, is up to 0.36 C/m² in size, with the film's normal along (x, y, z) = (0.00, −0.95, 0.31). With that normal, e₃₁,f is +0.36 C/m² for a stretch along (x, y, z) = (1.00, 0.00, 0.00), against +0.27 for one across that. Of the +0.36, −0.29 comes from the electrons with the atoms held, and +0.65 from the atoms' shifts, to which the vibration at 205 cm⁻¹ (79% S and 15% Lu, by kinetic energy) gives +0.89. The harvesting figure e₃₁,f²/ε is up to 0.95 GPa, with the normal along (x, y, z) = (0.00, −0.94, 0.34), where the film's relative permittivity is 15.4.", "In size, the largest longitudinal d is 4.3 pC/N, along (x, y, z) = (0.00, −0.89, 0.45). The largest voltage coefficient g of a plate with electrodes on its faces, which is d over the free crystal's permittivity, both along its normal, is 32.8 mV m/N, along (x, y, z) = (0.00, −0.85, 0.53). The largest shear coefficient of any cut is 8.2 pC/N in size, with the field along a, and the shear in a plane that contains the field. The hydrostatic coefficient, which is the polarisation that an equal pressure on all sides gives, is 1.2 pC/N in size. For a field along the polar axis, in whichever sense gives the larger result, the least of the three principal strain coefficients is 0.4 pC/N. That is no further from zero than its error of 0.8 pC/N, so its sign isn't settled."]}, "run_times": {"this_property": ["r²SCAN DFPT Γ-point phonons, permittivity and Born charges with their ground state (4 atoms, 240 k-points, further k-points of its own for the field's response): 53 s on 4 vCPUs (AMD EPYC).", "r²SCAN single point with Berry-phase polarisation, 5 runs (4 atoms, 196 k-points): 6 to 11 s each on 4 vCPUs (AMD EPYC), summing to 47 s.", "Together these used 6.7 vCPU-minutes."]}}